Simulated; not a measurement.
{"formula": "Sr3ZnTa2O9", "space_group": "P-3m1", "property": "electric field gradients and quadrupole couplings", "method": {"name": "r²SCAN", "program": "dft", "known_error": "In our tests on 74 crystals, 83 quadrupole couplings of various elements lay typically 10% from the measured ones, and within 25% four times in five, though small ones can be far off."}, "notes": ["The gradients are for atoms at rest. Vzz is the tensor's principal value of largest size. A coupling is the size of eQVzz/h, for the isotope's tabulated quadrupole moment Q (Stone, IAEA, INDC(NDS)-0833, 2021). A site's number counts its element's sites in the structure's order.", "Spin–orbit coupling is left out, which can move the gradients at and beside Ta. In our tests it moved some heavy elements' by next to nothing, and Bi's in Bi₂Se₃ by over half.", "The remaining notes are on the crystal's structure and ground state.", "In a wide-gap oxide of Ti, V, Nb, Ta, Mo or W, the gap in r²SCAN is typically 0 to 15% below the measured edge of absorption, by our tests.", "With spin–orbit coupling a gap in r²SCAN is usually too narrow, so it needn't be nearer the real one than the gap without."], "structure": {"cell": {"a": 5.668, "c": 6.978}, "sites": [["Sr", "1a", 0, 0, 0], ["Sr", "2d", "1/3", "2/3", 0.34], ["Zn", "1b", 0, 0, 0.5], ["Ta", "2d", "1/3", "2/3", 0.8228], ["O", "3e", 0.5, 0, 0], ["O", "6i", 0.1699, 0.8301, 0.6738]], "relaxed_in": "r²SCAN", "starting_structure": "a calculated one from the Materials Project"}, "values": {"sites": {"Sr1": {"Vzz_1e21_V_per_m2": -1.12, "asymmetry": 0.0, "isotope": "87Sr", "quadrupole_coupling_size_MHz": 8.25, "highest_NQR_line_MHz": 1.37}, "Sr2": {"Vzz_1e21_V_per_m2": 0.79, "asymmetry": 0.0, "isotope": "87Sr", "quadrupole_coupling_size_MHz": 5.86, "highest_NQR_line_MHz": 0.976}, "Zn": {"Vzz_1e21_V_per_m2": -0.55, "asymmetry": 0.0, "Vzz_axis": "along c", "isotope": "67Zn", "quadrupole_coupling_size_MHz": 1.64, "highest_NQR_line_MHz": 0.491}, "Ta": {"Vzz_1e21_V_per_m2": 2.88, "asymmetry": 0.0, "isotope": "181Ta", "quadrupole_coupling_size_MHz": 221, "highest_NQR_line_MHz": 47.3}, "O1": {"Vzz_1e21_V_per_m2": 1.36, "asymmetry": 0.05, "isotope": "17O", "quadrupole_coupling_size_MHz": 0.84, "highest_NQR_line_MHz": 0.252}, "O2": {"Vzz_1e21_V_per_m2": 0.74, "asymmetry": 0.18, "isotope": "17O", "quadrupole_coupling_size_MHz": 0.46, "highest_NQR_line_MHz": 0.137}}}, "ground_state": {"method": "r²SCAN", "program": "dft", "energy_above_hull_meV_per_atom": 0, "magnetic_order": "none"}, "run_times": {"this_property": ["r²SCAN single point with electric field gradients (15 atoms, 243 k-points): 6 s on 4 vCPUs (AMD EPYC)."]}}